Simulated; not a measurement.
{"series": "Responses to fields and strains: AlN with n La on cation sites, in a cell of 48 formula units, as a film at +1% strain", "what_changes": "the number n", "about": "These values are gathered from the members' own records, and the series may have further members that aren't given here. A pair of members is compared in the methods that have both. The methods disagree on it if two put it in opposite orders, each by more than any stated margin, and it's otherwise too close to tell if one is within that margin. Signs are counted likewise. A percentage is null where the mean size is within the margin. Agreement between methods doesn't show that they're right.", "quantities": [{"quantity": "the wurtzite phase's static permittivity along c", "methods_and_checks": ["DFT, for one domain at 0 K, from structures that the learned potential PET-MAD proposed. Each functional has its own relaxations. Against measurements, the static permittivity of stress-free cells in r²SCAN+rVV10 had errors of −35 to +15% (9 values) in AlN and its alloys."], "members": [{"member": "n = 0 (Al48N48)", "r²SCAN+rVV10": 9.34, "r²SCAN": 9.35, "PBEsol": 10.02, "LDA": 9.75}, {"member": "n = 4 (Al44La4N48)", "r²SCAN+rVV10": 11.54, "r²SCAN": 11.56, "PBEsol": 12.37, "LDA": 12.09}, {"member": "n = 8 (Al40La8N48)", "r²SCAN+rVV10": 13.24, "r²SCAN": 13.32, "PBEsol": 14.19, "LDA": 13.86}, {"member": "n = 16 (Al32La16N48)", "r²SCAN+rVV10": 18.16, "r²SCAN": 18.5, "PBEsol": 19.06, "LDA": 18.64}], "agreement": {"margin": 0.05, "all methods": {"on_each_member's_sign": {"agree": 4, "disagree": 0}, "on_each_pair's_order": {"agree": 6, "disagree": 0}}, "r²SCAN against r²SCAN+rVV10": {"on_each_member's_sign": {"agree": 4, "disagree": 0}, "on_each_pair's_order": {"agree": 6, "disagree": 0}, "mean_difference": 0.113, "mean_absolute_difference_as_percent_of_the_mean_size": 0.9, "mean_absolute_difference_in_changes_between_members_as_percent_of_their_mean_size": 3.7}, "PBEsol against r²SCAN+rVV10": {"on_each_member's_sign": {"agree": 4, "disagree": 0}, "on_each_pair's_order": {"agree": 6, "disagree": 0}, "mean_difference": 0.84, "mean_absolute_difference_as_percent_of_the_mean_size": 6.4, "mean_absolute_difference_in_changes_between_members_as_percent_of_their_mean_size": 3.1}, "LDA against r²SCAN+rVV10": {"on_each_member's_sign": {"agree": 4, "disagree": 0}, "on_each_pair's_order": {"agree": 6, "disagree": 0}, "mean_difference": 0.515, "mean_absolute_difference_as_percent_of_the_mean_size": 3.9, "mean_absolute_difference_in_changes_between_members_as_percent_of_their_mean_size": 2.5}}}, {"quantity": "the wurtzite phase's e33, in C/m²", "methods_and_checks": ["DFT, for one domain at 0 K, from structures that the learned potential PET-MAD proposed. Each functional has its own relaxations. Against measurements, the constants e of stress-free cells in r²SCAN+rVV10 had errors of −13 to +24% (14 values) in AlN and its alloys."], "members": [{"member": "n = 0 (Al48N48)", "r²SCAN+rVV10": 1.69, "r²SCAN": 1.65, "PBEsol": 1.78, "LDA": 1.84}, {"member": "n = 4 (Al44La4N48)", "r²SCAN+rVV10": 1.7, "r²SCAN": 1.65, "PBEsol": 1.82, "LDA": 1.89}, {"member": "n = 8 (Al40La8N48)", "r²SCAN+rVV10": 1.33, "r²SCAN": 1.27, "PBEsol": 1.49, "LDA": 1.55}, {"member": "n = 16 (Al32La16N48)", "r²SCAN+rVV10": 1.25, "r²SCAN": 1.19, "PBEsol": 1.42, "LDA": 1.48}], "agreement": {"margin": 0.015, "all methods": {"on_each_member's_sign": {"agree": 4, "disagree": 0}, "on_each_pair's_order": {"agree": 5, "disagree": 0, "too_close_to_tell": 1}}, "r²SCAN against r²SCAN+rVV10": {"on_each_member's_sign": {"agree": 4, "disagree": 0}, "on_each_pair's_order": {"agree": 5, "disagree": 0, "too_close_to_tell": 1}, "mean_difference": -0.0525, "mean_absolute_difference_as_percent_of_the_mean_size": 3.5, "mean_absolute_difference_in_changes_between_members_as_percent_of_their_mean_size": 4.1}, "PBEsol against r²SCAN+rVV10": {"on_each_member's_sign": {"agree": 4, "disagree": 0}, "on_each_pair's_order": {"agree": 5, "disagree": 0, "too_close_to_tell": 1}, "mean_difference": 0.135, "mean_absolute_difference_as_percent_of_the_mean_size": 9.0, "mean_absolute_difference_in_changes_between_members_as_percent_of_their_mean_size": 16.4}, "LDA against r²SCAN+rVV10": {"on_each_member's_sign": {"agree": 4, "disagree": 0}, "on_each_pair's_order": {"agree": 5, "disagree": 0, "too_close_to_tell": 1}, "mean_difference": 0.198, "mean_absolute_difference_as_percent_of_the_mean_size": 13.2, "mean_absolute_difference_in_changes_between_members_as_percent_of_their_mean_size": 15.8}}}, {"quantity": "the wurtzite phase's d33 with its plane clamped, in pm/V", "methods_and_checks": ["DFT, for one domain at 0 K, from structures that the learned potential PET-MAD proposed. Each functional has its own relaxations. Against measurements, the constants d of stress-free cells in r²SCAN+rVV10 had errors of −22 to +28% (9 values) in AlN and its alloys."], "members": [{"member": "n = 0 (Al48N48)", "r²SCAN+rVV10": 4.78, "r²SCAN": 4.65, "PBEsol": 5.5, "LDA": 5.43}, {"member": "n = 4 (Al44La4N48)", "r²SCAN+rVV10": 5.38, "r²SCAN": 5.22, "PBEsol": 6.31, "LDA": 6.25}, {"member": "n = 8 (Al40La8N48)", "r²SCAN+rVV10": 4.51, "r²SCAN": 4.34, "PBEsol": 5.55, "LDA": 5.46}, {"member": "n = 16 (Al32La16N48)", "r²SCAN+rVV10": 5.38, "r²SCAN": 5.17, "PBEsol": 6.55, "LDA": 6.47}], "agreement": {"margin": 0.05, "all methods": {"on_each_member's_sign": {"agree": 4, "disagree": 0}, "on_each_pair's_order": {"agree": 4, "disagree": 0, "too_close_to_tell": 2}}, "r²SCAN against r²SCAN+rVV10": {"on_each_member's_sign": {"agree": 4, "disagree": 0}, "on_each_pair's_order": {"agree": 5, "disagree": 0, "too_close_to_tell": 1}, "mean_difference": -0.167, "mean_absolute_difference_as_percent_of_the_mean_size": 3.3, "mean_absolute_difference_in_changes_between_members_as_percent_of_their_mean_size": 7.8}, "PBEsol against r²SCAN+rVV10": {"on_each_member's_sign": {"agree": 4, "disagree": 0}, "on_each_pair's_order": {"agree": 4, "disagree": 0, "too_close_to_tell": 2}, "mean_difference": 0.965, "mean_absolute_difference_as_percent_of_the_mean_size": 19.3, "mean_absolute_difference_in_changes_between_members_as_percent_of_their_mean_size": 45.5}, "LDA against r²SCAN+rVV10": {"on_each_member's_sign": {"agree": 4, "disagree": 0}, "on_each_pair's_order": {"agree": 4, "disagree": 0, "too_close_to_tell": 2}, "mean_difference": 0.89, "mean_absolute_difference_as_percent_of_the_mean_size": 17.8, "mean_absolute_difference_in_changes_between_members_as_percent_of_their_mean_size": 43.6}}}, {"quantity": "the wurtzite phase's thickness coupling kt², in %", "methods_and_checks": ["DFT, for one domain at 0 K, from structures that the learned potential PET-MAD proposed. Each functional has its own relaxations. Against measurements, the coupling of stress-free cells in r²SCAN+rVV10 had errors of −4 to +94% (7 values) in AlN and its alloys."], "members": [{"member": "n = 0 (Al48N48)", "r²SCAN+rVV10": 8.9, "r²SCAN": 8.5, "PBEsol": 10.0, "LDA": 10.4}, {"member": "n = 4 (Al44La4N48)", "r²SCAN+rVV10": 8.2, "r²SCAN": 7.7, "PBEsol": 9.5, "LDA": 9.9}, {"member": "n = 8 (Al40La8N48)", "r²SCAN+rVV10": 4.9, "r²SCAN": 4.5, "PBEsol": 6.2, "LDA": 6.4}, {"member": "n = 16 (Al32La16N48)", "r²SCAN+rVV10": 4.0, "r²SCAN": 3.6, "PBEsol": 5.2, "LDA": 5.5}], "agreement": {"margin": 0.15, "all methods": {"on_each_member's_sign": {"agree": 4, "disagree": 0}, "on_each_pair's_order": {"agree": 6, "disagree": 0}}, "r²SCAN against r²SCAN+rVV10": {"on_each_member's_sign": {"agree": 4, "disagree": 0}, "on_each_pair's_order": {"agree": 6, "disagree": 0}, "mean_difference": -0.425, "mean_absolute_difference_as_percent_of_the_mean_size": 6.5, "mean_absolute_difference_in_changes_between_members_as_percent_of_their_mean_size": 1.7}, "PBEsol against r²SCAN+rVV10": {"on_each_member's_sign": {"agree": 4, "disagree": 0}, "on_each_pair's_order": {"agree": 6, "disagree": 0}, "mean_difference": 1.23, "mean_absolute_difference_as_percent_of_the_mean_size": 18.8, "mean_absolute_difference_in_changes_between_members_as_percent_of_their_mean_size": 3.9}, "LDA against r²SCAN+rVV10": {"on_each_member's_sign": {"agree": 4, "disagree": 0}, "on_each_pair's_order": {"agree": 6, "disagree": 0}, "mean_difference": 1.55, "mean_absolute_difference_as_percent_of_the_mean_size": 23.8, "mean_absolute_difference_in_changes_between_members_as_percent_of_their_mean_size": 3.3}}}, {"quantity": "the wurtzite phase's C33, in GPa", "methods_and_checks": ["DFT, for one domain at 0 K, from structures that the learned potential PET-MAD proposed. Each functional has its own relaxations. Against measurements, the stiffness of stress-free cells in r²SCAN+rVV10 had errors of −16 to +14% (19 values) in AlN and its alloys."], "members": [{"member": "n = 0 (Al48N48)", "r²SCAN+rVV10": 355.0, "r²SCAN": 355.0, "PBEsol": 325.0, "LDA": 340.0}, {"member": "n = 4 (Al44La4N48)", "r²SCAN+rVV10": 316.0, "r²SCAN": 315.0, "PBEsol": 289.0, "LDA": 302.0}, {"member": "n = 8 (Al40La8N48)", "r²SCAN+rVV10": 295.0, "r²SCAN": 293.0, "PBEsol": 269.0, "LDA": 283.0}, {"member": "n = 16 (Al32La16N48)", "r²SCAN+rVV10": 233.0, "r²SCAN": 229.0, "PBEsol": 217.0, "LDA": 229.0}], "agreement": {"margin": 1.5, "all methods": {"on_each_member's_sign": {"agree": 4, "disagree": 0}, "on_each_pair's_order": {"agree": 6, "disagree": 0}}, "r²SCAN against r²SCAN+rVV10": {"on_each_member's_sign": {"agree": 4, "disagree": 0}, "on_each_pair's_order": {"agree": 6, "disagree": 0}, "mean_difference": -1.75, "mean_absolute_difference_as_percent_of_the_mean_size": 0.6, "mean_absolute_difference_in_changes_between_members_as_percent_of_their_mean_size": 3.4}, "PBEsol against r²SCAN+rVV10": {"on_each_member's_sign": {"agree": 4, "disagree": 0}, "on_each_pair's_order": {"agree": 6, "disagree": 0}, "mean_difference": -24.8, "mean_absolute_difference_as_percent_of_the_mean_size": 8.3, "mean_absolute_difference_in_changes_between_members_as_percent_of_their_mean_size": 11.1}, "LDA against r²SCAN+rVV10": {"on_each_member's_sign": {"agree": 4, "disagree": 0}, "on_each_pair's_order": {"agree": 6, "disagree": 0}, "mean_difference": -11.2, "mean_absolute_difference_as_percent_of_the_mean_size": 3.8, "mean_absolute_difference_in_changes_between_members_as_percent_of_their_mean_size": 9.0}}}]}